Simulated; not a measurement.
{"formula": "Th3N4", "space_group": "R-3m", "property": "relaxed structure and ground state", "method": {"name": "rev-vdW-DF2", "program": "VASP 6.6.1", "in_general": "The crystal is relaxed with density functional theory in VASP, a plane-wave PAW code, using rev-vdW-DF2, a nonlocal van der Waals functional, with spin. DFT starts from a learned potential's guess (PET-MAD or PET-OMat) where that lies near the starting structure, and from the starting structure too where the guess goes far. A few collinear magnetic orders are tried wherever a moment survives, and the relaxation keeps the starting symmetry unless such an order lowers it. All this is at 0 K, for perfectly ordered crystals, without zero-point energy, spin–orbit coupling or a Hubbard U. VASP gives the energies, forces and stresses, and our own optimiser moves the atoms and the cell, with the stress corrected for the finite cutoff."}, "notes": ["Thorium has no stable isotope, so this crystal is radioactive."], "structure": {"cell": {"a": 3.875, "c": 27.196}, "sites": [["Th", "3a", 0, 0, 0], ["Th", "6c", 0, 0, 0.2223], ["N", "6c", 0, 0, 0.1323], ["N", "6c", 0, 0, 0.3771]], "relaxed_in": "rev-vdW-DF2", "starting_structure": "a measured one from the Crystallography Open Database", "before_relaxation": {"space_group": "R-3m", "cell": {"a": 3.875, "c": 27.39}, "sites": [["Th", "3a", 0, 0, 0], ["Th", "6c", 0, 0, 0.2221], ["N", "6c", 0, 0, 0.132], ["N", "6c", 0, 0, 0.3766]]}}, "values": {"volume_Å3_per_atom": 16.84, "density_g_per_cm3": 10.6, "formation_energy_eV_per_atom": -1.756, "band_gap_eV": 1.39, "least_direct_gap_eV": 1.87, "magnetic_order": "none"}, "measured": ["Measured at an unlisted temperature: a = 3.875 Å and c = 27.390 Å (Bowman and Arnold, Acta Crystallographica B 27, 243, 1971; COD 2107066). The relaxed volume is 0.7% smaller. In the measured cell, the relaxed fractional coordinates put every atom within 0.02 Å of its measured place."], "notes_on_the_results": {"notes": ["Relaxed Th₃N₄: space group R-3m, 7 atoms in the primitive cell, 16.84 Å³ per atom, 10.60 g/cm³", "Neighbours: Th1 has 6 N at 2.53 Å and 12 Th (6 at 3.76 and 6 at 3.87 Å) [ThN₆ octahedron, angles 80 to 100°]. Th2 has 7 N (3 at 2.31, 1 at 2.45 and 3 at 2.89 Å) and 12 Th (6 at 3.76 and 6 at 3.87 Å). N1 has 4 Th (3 at 2.31 and 1 at 2.45 Å). N2 has 6 Th (3 at 2.53 and 3 at 2.89 Å).", "Formation energy: −1.756 eV per atom, from fcc Th (space group Fm-3m) and N₂ molecules.", "Magnetism: no moments survive from a start with parallel spins.", "Band gap (rev-vdW-DF2): 1.39 eV, indirect, from a point near k = (0.31, 0.35, 0.81) to the zone-boundary point k = (0, 0.5, 1). The least direct gap is 1.87 eV, at a point near k = (0.27, 0.36, 1). Here k is in the reciprocal axes of the conventional cell."]}, "run_times": {"this_calculation": ["VASP, rev-vdW-DF2 single point, 2 runs (7 atoms): 25 s (49 k-points, spin-polarised, light settings) and 81 s (242 k-points) on 16 vCPUs.", "The learned potential PET-OMat, finite-difference Hessian to precondition DFT's relaxation (7 atoms): 12 s on 4 vCPUs (AMD EPYC).", "VASP, rev-vdW-DF2 relaxation (7 atoms, 49 k-points, 4 steps): 1.7 min on 16 vCPUs (Intel Xeon).", "VASP, rev-vdW-DF2 single point with band energies (7 atoms, 100 k-points, bands at 109 k-points): 1.7 min on 16 vCPUs (AMD EPYC).", "Together these used 84 vCPU-minutes."]}}